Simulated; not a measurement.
{"formula": "AlAs", "space_group": "F-43m", "property": "the band gap in LAK, TASK, mTASK or HLE17, semilocal stand-ins for a hybrid", "method": {"name": "a meta-GGA made for gaps, starting from the crystal as relaxed in r²SCAN", "program": "VASP 6.6.1", "settings": {"functional": "HLE17"}, "run_in": "HLE17", "in_general": "Each meta-GGA is self-consistent on the ground state's structure and magnetic order, without spin–orbit coupling. In our tests against measured gaps, mean errors for s–p semiconductors and wide-gap insulators were: TASK +0.1 and −0.5 eV, mTASK +0.4 and +0.5, LAK −0.2 and −2.4, HLE17 −0.3 and −1.7, and r²SCAN −0.6 and −2.5. All were low for oxides with empty d shells, and TASK averaged −0.7 in oxides and fluorides. VASP gives the levels, and our own scripts find the band edges. Any check in GPAW calls Libxc through a wrapper of our own for LAK and HLE17, and makes some of its PAW files afresh.", "caveats": ["HLE17's authors scaled its exchange and correlation empirically, partly to match semiconductors' measured band gaps, and this crystal may have been among those used."]}, "structure": {"cell": {"a": 5.678}, "sites": [["Al", "4a", 0, 0, 0], ["As", "4c", 0.25, 0.25, 0.25]], "relaxed_in": "r²SCAN", "starting_structure": "a measured one from the Crystallography Open Database"}, "values": {"band_gap_in_HLE17_in_eV": 2.38, "excess_of_the_least_direct_gap_over_the_band_gap_in_HLE17_in_eV": 0}, "notes_on_the_results": {"notes": ["Band gap in HLE17, by VASP, on the structure that r²SCAN gave: 2.38 eV, direct, at Γ.", "Band gap in r²SCAN itself, by our DFT code in the ground state: 1.81 eV, indirect, from Γ to X."]}, "run_times": {"this_calculation": ["VASP, HLE17 ground state and band-edge search (2 atoms, 6×6×6 k-mesh): 29 s on 16 vCPUs (AMD EPYC)."]}}